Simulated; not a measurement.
{"formula": "CdZn4Te4Se", "space_group": "Imm2", "property": "point defect", "of": {"defect": "Se vacancy"}, "method": {"name": "DD-RSH-CAM supercell at one k-point, with the atoms held where r²SCAN+rVV10 left them after a search in PBEsol, and corrected for its size", "program": "VASP 6.6.1, with our DFT code for the band gap and the permittivities, and pydefect 0.10.1 for the correction", "known_error": "Seven anion vacancies' levels were 0.2 eV from measured ones on average."}, "notes": ["Charges from +2 to −4 were calculated, in a supercell of 50 atoms whose images lie 10.5 Å apart. There, at one mean-value k-point, away from Γ, VASP relaxed 19 defect structures with PBEsol, and then, with r²SCAN+rVV10, the best at each charge that the defect held. A relaxation stops, often at its first step in the second functional, once it is predicted to gain under 4 meV more in the first or 8 meV in the second, and that gain is counted. One that runs out of steps may have up to 50 meV left. The size correction (after Kumagai and Oba) uses a static permittivity of 10.3.", "VASP then ran DD-RSH-CAM on six of the defect's structures and on the perfect cell, with the atoms held. Those are the states that were stable in r²SCAN or might become so, and the hybrid hasn't tested any other charge. The valence-band top is the perfect cell's highest level, moved by r²SCAN's step from its k-point to the true top, and the gap of 2.5 eV is DD-RSH-CAM's by our DFT code. These values leave out spin–orbit coupling, which narrows the ground state's gap by 0.23 eV. DD-RSH-CAM's share of exact exchange falls from 100% at short range to 13% at long range, which is the inverse of the crystal's electronic permittivity, and is half way between at 0.4 Å.", "Only the nearest neighbours are listed, so longer bonds may be left out.", "The remaining notes are on the crystal's structure and ground state.", "The gap in r²SCAN+rVV10 is typically 20 to 30% too narrow, by our tests.", "With spin–orbit coupling a gap in r²SCAN+rVV10 is usually too narrow, so it needn't be nearer the real one than the gap without."], "caution": "Some of these results are doubtful; see the notes after them.", "structure": {"cell": {"a": 4.304, "b": 21.417, "c": 6.097}, "sites": [["Cd", "2a", 0, 0, 0], ["Zn", "4d", 0, 0.2029, 0.0334], ["Zn", "4d", 0, 0.4032, 0.0313], ["Te", "4d", 0, 0.1029, 0.2845], ["Te", "4d", 0, 0.3027, 0.2844], ["Se", "2b", 0, 0.5, 0.2459]], "relaxed_in": "r²SCAN+rVV10", "starting_structure": "a calculated one, made by putting other elements into a structure from the Materials Project or the Crystallography Open Database and relaxing it with the learned potential PET-OMat"}, "values": {"host_band_gap_eV": 2.48, "stable_charges": [2, 0, -1, -2], "transition_levels": [{"charges": "+2/0", "above_valence_band_eV": 0.72, "below_conduction_band_eV": 1.76}, {"charges": "0/-1", "above_valence_band_eV": 2.0, "below_conduction_band_eV": 0.48}, {"charges": "-1/-2", "above_valence_band_eV": 2.07, "below_conduction_band_eV": 0.41}]}, "ground_state": {"method": "r²SCAN+rVV10", "program": "our DFT code", "energy_above_hull_meV_per_atom": 13, "magnetic_order": "none"}, "notes_on_the_results": {"notes": ["As the Fermi level rises through the gap, the defect's charge goes from +2 to 0, then −1, then −2. (+2/0) lies 0.72 eV above the valence-band top and 1.76 eV below the conduction-band bottom. It takes more than one electron at once (negative U), and there the charge +1 lies 0.47 eV higher. (0/−1) lies 2.00 eV above the valence-band top and 0.48 eV below the conduction-band bottom. (−1/−2) lies 2.07 eV above the valence-band top and 0.41 eV below the conduction-band bottom.", "Counting from the valence-band top, the study from r²SCAN+rVV10's energies, in HSE06's gap of 2.0 eV, has (+2/0) at 0.46 eV; (0/−1) at 1.63 eV; (−1/−2) at 1.65 eV. That puts (+2/0) 1.57 eV, (0/−1) 0.40 eV and (−1/−2) 0.38 eV below HSE06's conduction-band bottom.", "At a charge of +2, its 2 nearest Zn (at first 2.45 Å away) move about 0.65 Å outwards, and its 2 nearest Cd (at first 2.65 Å away) move about 0.65 Å outwards. At a charge of 0, its 2 nearest Zn (at first 2.45 Å away) move by up to 0.5 Å outwards and 0.4 Å inwards, and its 2 nearest Cd (at first 2.65 Å away) move about 0.75 Å inwards. At a charge of −1, with one unpaired electron, its 2 nearest Zn (at first 2.45 Å away) move about 0.3 Å inwards, and its 2 nearest Cd (at first 2.65 Å away) move about 0.85 Å inwards. At a charge of −2, one Cd atom nearby moves 1.0 Å towards the site, and then has 1 Zn at 2.60 Å, 1 Se at 2.84 Å, 1 Te at 3.02 Å and 1 Cd at 3.26 Å, while one other Cd atom moves 1.0 Å towards the site.", "The charge −1 is stable by only 0.03 eV, which is within this method's error, so it may not be stable at all."]}, "run_times": {"this_property": ["Our DFT code, r²SCAN DFPT permittivity and Born charges with their ground state (10 atoms, 64 k-points, 432-point k-mesh for the density and further k-points of its own for the field's response): 1.7 min on 16 vCPUs (AMD EPYC).", "Our DFT code, RPA@r²SCAN dielectric matrix at one q-point with its ground state (10 atoms, 9 k-points, 1,172 empty bands, 150 eV screening cutoff): 99 s on 16 vCPUs (AMD EPYC).", "Our DFT code, DD-RSH-CAM single point (10 atoms, 48 k-points): 82 s on 16 vCPUs (AMD EPYC).", "Our DFT code, r²SCAN single point, 2 runs (10 atoms): 8 s (36 k-points) and 19 s (200 k-points) on 4 vCPUs (AMD EPYC 9R45).", "Our DFT code, r²SCAN single point with band energies, 2 runs (10 atoms, 36 k-points): 14 s (bands at 4 k-points) and 42 s (bands at 60 k-points) on 4 vCPUs (Intel Xeon).", "Our DFT code, HSE06 single point (10 atoms, 48 k-points): 87 s on 16 vCPUs (AMD EPYC).", "Our DFT code, r²SCAN single point with band energies (10 atoms, 100 k-points, bands at 4 k-points): 13 s on 4 vCPUs (AMD EPYC).", "Our DFT code, r²SCAN DFPT Γ-point phonons, permittivity and Born charges with their ground state (10 atoms, 64 k-points, 432-point k-mesh for the density and further k-points of its own for the field's response): 2.0 min on 16 vCPUs (AMD EPYC).", "pydefect, finite-size charge corrections, 27 runs: 2 to 3 s each on 4 vCPUs, summing to 65 s.", "Its runs, timed or not, include those on the perfect crystal, and the semilocal search for the defect's structures."]}}